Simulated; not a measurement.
{"property": "capture of carriers at a defect's level", "host": "monoclinic ZrO₂", "formula": "ZrO2", "space_group": "P2_1/c", "defect": "Mg on a site of Zr", "symbol": "Mg_Zr", "level": "(-1/-2)", "series": ["Capture at the levels of Mg_Zr in monoclinic ZrO₂", "Capture at the (-1/-2) level of Mg_Zr in monoclinic ZrO₂, alone and with a neighbouring defect", "Capture at the (-1/-2) level of defects on a site of Zr in monoclinic ZrO₂", "Capture at the (-1/-2) level of Mg on a cation's site, in several hosts"], "method": "Every value is calculated by DFT, and not measured, in our plane-wave PAW DFT code. Each is under its method's name: the screened hybrid HSE06; DD-r²SCAN, which is r²SCAN with a share of 1/ε∞ = 0.206 of unscreened exact exchange; the middle-range hybrid HISS; or plain r²SCAN, whose gap is too narrow. The cell has 144 sites, on r²SCAN's lattice, with one mean-value k-point and smooth cutoffs centred on 510 eV (HSE06 and HISS) and 540 eV (DD-r²SCAN and r²SCAN). Each charge's start came from a search of many sites, shapes and spins in r²SCAN and HSE06, on an earlier build. HSE06 relaxed those starts. To find two states that a downhill path joins, one charge's structure is then given the other charge and relaxed. Each method relaxed both states at those spins, and followed each along the line through the minima, with closed shells kept unpolarised. Lower electronic states were searched for at both minima's structures, and not at the other points. The points take a looser SCF tolerance than the default, which moved a test's energy by under 0.2 meV. Where the carrier leaves its orbital on the defect, the difference of the two curves is extended as a straight line. Levels have Kumagai and Oba's correction (Phys. Rev. B 89, 195205), and count from that method's own band edges. The ions beyond the cell are added, as a second vibration that a point charge displaces, to the relaxation energies, Huang–Rhys factors, light, barriers and cross-sections. Cross-sections follow Alkauskas, Yan and Van de Walle (Phys. Rev. B 90, 075202), on each method's anharmonic curves. All take HSE06's electron–phonon coupling with the bands within 26 meV of the edge, uncorrected for the cell's charge, and a point charge's Sommerfeld factor at HSE06's harmonic mean mass. That analysis is by our own code. There is no spin–orbit coupling, dispersion term, vibrational entropy or narrowing of the gap by vibrations.", "lab_check": {"result": "This kind missed most of the marks that were set before it was compared with measurements. Only its levels passed. The figures are HSE06's, mostly for Si, Ge and GaN, and no gate oxide or silicon nitride was checked.", "levels": "Passed in HSE06 and DD-r²SCAN, and missed in the other two. 55 of 57 were found, and missed by 0.13 eV on average (10% of the gap), and by up to 0.67. DD-r²SCAN's missed by 0.13, HISS's by 0.18 and r²SCAN's by 0.28. Differences within a host missed by 0.14 eV, which is 90% of their mean size, though those over 0.2 eV had the right sign in 93% of pairs. The only three in oxides (Ga₂O₃ and ZnO) were all about 0.4 eV too shallow (34 to 71% of their depth). HSE06's gaps of GaN and AlN are 8% too narrow, and the other hybrids' 5 to 16% too wide. Oxides' gaps may be further off.", "relaxation_energies": "Missed. 20 were too large by 0.17 eV on average (53% of the measured mean), as an offset and not a factor, and the other hybrids' were larger still. In GaN about 0.07 eV of that comes from how the measured ones are defined. Changes within a host were good to 28%, and those over 0.1 eV had the right sign in 96% of pairs. Ten phonon energies were 37% too low, largely as they leave out the ions beyond the cell.", "light": "Missed. All 16 energies were too low, by 0.45 eV on average (17%; DD-r²SCAN's missed by 12% and HISS's by 11%) and by up to 1.3 in ZnO, though changes over 0.2 eV within a host all had the right sign. Ten widths in GaN were within 11% on average, but their order was unreliable.", "cross_sections": "Missed badly. 30 of 44 got a value. The 16 that release under three times their relaxation energy were off by a median factor of 10, and by up to 10⁵. The other 14 were off by a median factor of about 6,000, and by up to 10¹⁰ or more, nearly all too low, as were all 7 at attractive centres.", "barriers": "Missed. The cross-sections' own had a value for only 11, which missed by 0.02 eV on average, or as much as their size. Of the 16 classical barriers on the curves, 8 were under 0.1 eV, and the rest were 0.12 to 2.3 eV. So a high barrier or a small cross-section here doesn't show that the real capture is slow."}, "known_error": "A random sample, of 69 levels of 25 defects, was repeated in HSE06 in a cell about twice as large, at one k-point. In gaps over 2 eV the levels moved by 0.3% of the gap on average, the relaxation energies by 1.5% of their mean and the barriers by 5% of theirs. In narrower gaps those were 1.3%, 7% and 27%, the last mostly in a few cases. Cross-sections typically moved under twofold, but at worst by over 10⁵ (in Ge). By the later, fuller set of those repeats, about one in nine distances between the minima, and one in seven Huang–Rhys factors, moved by 10% or more. Searching 26 crossings in all coordinates changed their barriers by about 20% of their mean, and lowered 5 by over 0.1 eV. In a small cell, VASP's HSE06 repeated 172 sums of the two relaxation energies to 0.3% of their mean in the wider gaps, and to 0.5% in the narrower. In one more it ended in another electronic state, and was 55% higher. A barrier that rests on an extended curve is rough. Searching 61 defects again, with three times the random moves, found a lower state at 7 of their 183 stable charges (4%).", "definitions": "Q is the mass-weighted distance along the straight line from the higher charge's minimum (x = 0) to the lower's (x = 1). A charge's relaxation energy is its energy at the other's structure above its own minimum. Its phonon energy is from the cell's curvature along Q about that minimum, and its Huang–Rhys factor counts the phonons in its relaxation. A barrier on the curves is the least classical energy at which the two states meet, with the carrier at its band's edge. Tunnelling or a crossing off the line can make a real activation energy far lower, and a repulsive centre's field adds to it. Marcus's is (released − λ)²/4λ, for the mean relaxation energy λ, where the two are within twofold. A capture is inverted if it releases more than the final charge's relaxation energy. Light's energies are vertical ones, between the level and that band's edge. They're given where they lie in the gap and both charges keep the carrier on the defect, and don't show that it glows. A width is at half height, for a Gaussian. It takes one vibration along the line for all those in the cell, and so is narrower than they would give wherever soft and stiff ones both take part. A cross-section is for direct capture by many phonons alone, into one final structure, and is the coefficient over √(3kT/m), with the density-of-states mass. It leaves out capture through excited or hydrogen-like states, other vibrations, Auger capture and light, so a real one can be far larger. The carrier is taken to be in its band, though many oxides trap holes by themselves. A host's atom between the sites, with an empty site beside it, has sometimes just swung aside by about 1 Å, with its bonds whole. A small v is a vacancy.", "notes_with_values_in_HSE06_unless_they_name_another_method": ["In this host HSE06 traps a hole with no defect, about 0.18 eV from its band's edge. So a defect binds one only by as much as its level is deeper than that.", "Some of these results are doubtful; see the notes after them."], "band_gap_eV": {"HSE06": 5.29, "DD-r²SCAN": 6.01, "HISS": 6.14, "r²SCAN": 4.15}, "level_above_valence_band_eV": {"HSE06": 1.04, "DD-r²SCAN": 1.48, "HISS": 1.63, "r²SCAN": 0.36}, "distance_between_the_minima_u½Å": {"HSE06": 2.51, "DD-r²SCAN": 2.56, "HISS": 2.61, "r²SCAN": 2.12}, "longest_move_of_an_atom_Å": {"HSE06": 0.17, "DD-r²SCAN": 0.18, "HISS": 0.19, "r²SCAN": 0.15}, "part_of_each_relaxation_energy_from_ions_beyond_the_cell_eV": 0.27, "states": [{"charge": -1, "net_spin_μB": 1, "structure_in_HSE06": "One Mg lies on a 7-fold site of Zr, with 7 O at 2.02 to 2.61 Å.", "relaxation_is_a_rough_one_from_an_extended_curve_in": "HSE06, DD-r²SCAN and r²SCAN", "relaxation_energy_eV": {"HSE06": 1.13, "DD-r²SCAN": 1.32, "HISS": 1.51, "r²SCAN": 0.62}, "phonon_energy_meV": {"HSE06": 37, "DD-r²SCAN": 38, "HISS": 39, "r²SCAN": 30}, "Huang_Rhys_factor": {"HSE06": 27.0, "DD-r²SCAN": 31.0, "HISS": 35.0, "r²SCAN": 15.0}}, {"charge": -2, "net_spin_μB": 0, "structure_in_HSE06": "One Mg lies on a 7-fold site of Zr, with 7 O at 2.03 to 2.52 Å.", "relaxation_energy_eV": {"HSE06": 1.42, "DD-r²SCAN": 1.48, "HISS": 1.58, "r²SCAN": 1.09}, "phonon_energy_meV": {"HSE06": 42, "DD-r²SCAN": 42, "HISS": 43, "r²SCAN": 41}, "Huang_Rhys_factor": {"HSE06": 31.0, "DD-r²SCAN": 32.0, "HISS": 34.0, "r²SCAN": 23.0}}], "electron_capture": {"reaction": "Mg_Zr(-1) + e⁻ → Mg_Zr(-2)", "centre": "repulsive", "energy_released_eV": {"HSE06": 4.25, "DD-r²SCAN": 4.53, "HISS": 4.5, "r²SCAN": 3.79}, "Marcus's_barrier_eV": {"HSE06": 1.72, "DD-r²SCAN": 1.74, "HISS": 1.42, "r²SCAN": "over 2.5"}, "emitted_light_eV": {"HSE06": 2.82, "DD-r²SCAN": 3.04, "HISS": 2.92, "r²SCAN": 2.7}, "its_width_at_0_K_eV": {"HSE06": 0.61, "DD-r²SCAN": 0.61, "HISS": 0.63, "r²SCAN": 0.59}, "absorbed_light_that_frees_the_carrier_eV": {"HISS": 6.01}, "doubts_on_the_cross_section": "The coupling along the line is very weak, as it is where symmetry forbids it, so other vibrations, or a band just past the edge, may carry the capture.", "direct_multiphonon_cross_section_at_300_K_cm²": {"HSE06": "under 1e-24", "DD-r²SCAN": "under 1e-24", "HISS": "under 1e-24", "r²SCAN": "under 1e-24"}, "in_HSE06": {"coupling_eV_per_u½Å": 0.001, "coupling_taken_at": "Mg_Zr(-1)", "Sommerfeld_factor_at_300_K": 0.012}}, "hole_capture": {"reaction": "Mg_Zr(-2) + h⁺ → Mg_Zr(-1)", "centre": "attractive", "energy_released_eV": {"HSE06": 1.04, "DD-r²SCAN": 1.48, "HISS": 1.63, "r²SCAN": 0.36}, "barrier_rests_on_an_extended_curve_in": "HSE06, DD-r²SCAN, HISS and r²SCAN", "barrier_on_the_curves_eV": {"HSE06": 0.0, "DD-r²SCAN": 0.01, "HISS": 0.0, "r²SCAN": 0.03}, "Marcus's_barrier_eV": {"HSE06": 0.01, "DD-r²SCAN": 0.0, "HISS": 0.0, "r²SCAN": 0.07}, "emitted_light_eV": {"HISS": 0.13}, "absorbed_light_that_frees_the_carrier_eV": {"HSE06": 2.47, "DD-r²SCAN": 2.97, "HISS": 3.21, "r²SCAN": 1.46}, "doubts_on_the_cross_section": "A value over 1.3e-14 cm² passes what s-wave scattering allows at 300 K, so it only shows that the capture is very fast.", "direct_multiphonon_cross_section_at_300_K_cm²": {"HSE06": 2.7e-12, "DD-r²SCAN": 2.4e-12, "HISS": 2.7e-12, "r²SCAN": 9.8e-13}, "its_range_among_the_hybrids_in_decades": 0.1, "in_HSE06": {"coupling_eV_per_u½Å": 0.066, "coupling_taken_at": "Mg_Zr(-1)", "Sommerfeld_factor_at_300_K": 26.0, "coefficient_at_300_K_cm³_per_s": 1.7e-05, "cross_section_cm²": {"150 K": 6.1e-12, "450 K": 1.6e-12}, "its_activation_energy_near_300_K_eV": -0.03}}, "agreement_between_methods": {"the_level_lies": {"in the gap's lower half": "HSE06, DD-r²SCAN, HISS and r²SCAN"}, "the_lower_barrier_on_the_curves_is": {"the hole's": "HSE06, DD-r²SCAN, HISS and r²SCAN"}, "the_electron's_capture_is": {"inverted": "HSE06, DD-r²SCAN, HISS and r²SCAN"}, "the_hole's_capture_is": {"not inverted": "HSE06 and r²SCAN", "inverted": "DD-r²SCAN and HISS"}, "range_of_λ_among_the_hybrids_as_percent_of_its_mean": 19}, "atoms_in_HSE06": {"orbital_that_takes_the_carrier": "By Löwdin's projections at x = 0.5 and one k-point, which can make like atoms differ, it has 68% on O5 (mostly p) and 6% on O8 (mostly p), and 4% on the half of the atoms that is furthest from the defect.", "bonds_and_near_distances_that_change_most_Å_from_-1_to_-2": ["Zr2–O5 2.202 → 1.994", "O5–Zr1 2.254 → 2.076", "O3–Mg1 2.146 → 2.304", "Zr2–O11 2.203 → 2.334", "Zr2–O12 2.097 → 2.221", "Zr1–O10 2.115 → 2.207"], "columns": "atom | place at x = 0, in Å from the defect's middle | move to x = 1, in Å | moments at x = 0 and 1, in μB | Bader charges likewise", "nearest_atoms": ["Mg1 | 0.00 0.00 0.00 | -0.08 -0.13 0.07 | 0.01 0.00 | 1.77 1.77", "O1 | -1.76 0.96 -0.19 | -0.01 0.00 0.00 | 0.01 0.00 | -1.36 -1.37", "O2 | -0.80 -0.90 -1.77 | 0.01 0.02 -0.04 | 0.02 0.00 | -1.35 -1.36", "O3 | 1.15 1.43 -1.11 | 0.00 0.00 0.01 | 0.00 0.00 | -1.41 -1.40", "O4 | 0.71 1.32 1.57 | -0.01 0.00 0.02 | 0.00 0.00 | -1.42 -1.41", "O5 | -1.21 -1.58 0.88 | 0.03 -0.12 0.02 | 0.82 0.00 | -0.84 -1.37", "O6 | 1.60 -1.29 -0.86 | 0.00 -0.02 -0.01 | 0.00 0.00 | -1.42 -1.42", "O7 | 1.19 -1.33 1.90 | 0.04 0.02 -0.02 | 0.00 0.00 | -1.38 -1.39", "Zr1 | -0.38 -2.37 2.82 | -0.05 0.05 -0.09 | 0.00 0.00 | 2.72 2.72", "O8 | -1.62 -0.86 3.45 | -0.02 0.01 0.07 | 0.05 0.00 | -1.32 -1.34", "Zr2 | -3.00 -2.84 0.56 | 0.15 0.08 0.02 | 0.01 0.00 | 2.71 2.71", "O9 | -1.69 -4.21 -0.18 | -0.03 -0.11 0.02 | 0.03 0.00 | -1.33 -1.35", "O10 | 0.26 -3.85 4.18 | -0.01 0.01 -0.01 | 0.00 0.00 | -1.39 -1.40", "O11 | -4.05 -3.86 -1.07 | 0.01 0.01 -0.02 | 0.00 0.00 | -1.39 -1.40", "O12 | -4.49 -3.93 1.54 | 0.02 0.01 0.01 | 0.00 0.00 | -1.39 -1.40"]}, "curves_in_HSE06": {"columns": "x | Q in u½Å | the cell's energy in eV above its own minimum, of Mg_Zr(-1) | of Mg_Zr(-2). Brackets mark a point that the curve leaves out, as one charge's electrons are changing their state there or before it, and a dash one that wasn't obtained.", "points": ["-1.60 | -4.02 | 2.604 | 6.764", "-1.17 | -2.95 | 1.401 | 4.875", "-0.77 | -1.93 | 0.600 | 3.336", "-0.38 | -0.95 | 0.143 | 2.098", "0.00 | 0.00 | 0.000 | 1.155", "0.25 | 0.63 | 0.063 | 0.669", "0.50 | 1.26 | 0.246 | 0.307", "0.75 | 1.89 | 0.512 | 0.079", "1.00 | 2.51 | (0.714) | 0.000", "1.33 | 3.36 | (0.902) | 0.155", "1.65 | 4.15 | (1.352) | 0.619", "1.96 | 4.93 | – | 1.421", "2.27 | 5.71 | – | 2.624"]}, "host_crystal": {"primitive_cell_Å": ["5.1534 0.0000 -0.0098", "0.0000 5.2249 0.0000", "-0.8617 0.0000 5.2606"], "supercell_matrix": [[-1, -2, -1], [1, -2, 1], [-2, 1, 1]], "nearest_image_Å": 12.5, "means_over_directions_in_r²SCAN": {"optical_permittivity": 4.86, "static_permittivity": 20.1, "mean_longitudinal_optical_phonon_meV": 87}, "masses_of_one_band_and_valley_in_HSE06": {"electron": {"density_of_states": 3.1, "harmonic_mean": 1.4}, "hole": {"density_of_states": 3.3, "harmonic_mean": 2.6}}}, "notes_on_the_results": {"notes_with_values_in_HSE06_unless_they_name_another_method": ["Mg_Zr(-1) is never the lowest charge (a negative U), by at least 0.35 eV: 0 and -2 are equal at 1.39 eV from the valence band's edge."]}, "run_times": ["HSE06 relaxation and search for lower electronic states in our DFT code, 3 runs (144 atoms): 21 to 27 s each on one H100.", "HSE06 in our DFT code: both charges' relaxations, the points of both curves, and the searches for lower electronic states (144 atoms): 184 s on one H100.", "HSE06 relaxation of the perfect supercell, and band edges in the primitive cell, in our DFT code (144 atoms): 16 s on one H200.", "HSE06 electron–phonon couplings with the band edges in our DFT code (144 atoms): 131 s on one H100.", "DD-r²SCAN in our DFT code: both charges' relaxations, the points of both curves, and the searches for lower electronic states (144 atoms): 214 s on one H100.", "DD-r²SCAN relaxation of the perfect supercell, and band edges in the primitive cell, in our DFT code (144 atoms): 24 s on one H200.", "HISS in our DFT code: both charges' relaxations, the points of both curves, and the searches for lower electronic states (144 atoms): 222 s on one H100.", "HISS relaxation of the perfect supercell, and band edges in the primitive cell, in our DFT code (144 atoms): 33 s on one H200.", "r²SCAN in our DFT code: both charges' relaxations, the points of both curves, and the searches for lower electronic states (144 atoms): 873 s on 32 vCPUs (AMD EPYC 9755).", "r²SCAN relaxation of the perfect supercell, and band edges in the primitive cell, in our DFT code (144 atoms): 12 s on 32 vCPUs (AMD EPYC)."]}